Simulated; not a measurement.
{"formula": "Ag3NbS4", "space_group": "P-43m", "property": "large polarons", "method": {"name": "r²SCAN+rVV10, by Fröhlich's model and Feynman's solution of it, from the band masses, the Born charges and the vibrations at Γ, with the response to a field in r²SCAN", "program": "dft", "known_error": "In our tests on six simple semiconductors and halides, the electrons' coupling lay within 20% of the value that follows from measurements in five (listed by Devreese, arXiv:cond-mat/0004497) and was half of it in CuCl (whose measured phonon we took from memory), and holes, edges of d or f bands and compounds of Pb, Bi or Po weren't tested."}, "notes": ["Masses are in electron masses, at the polar phonons' energy from each band edge, and α is the Fröhlich coupling. The model leaves out short-range forces, which can trap a carrier whatever its α.", "The remaining notes are on the crystal's structure and ground state.", "r²SCAN+rVV10 puts Cu's and Ag's filled d levels too high, so such a compound's gap is typically 0.6 to 1.1 eV too narrow, and can close."], "values": {"electron_frohlich_coupling": 0.322, "electron_polaron_binding_meV": 13, "electron_polaron_mass_m_e": 1.5, "hole_frohlich_coupling": 0.251, "hole_polaron_binding_meV": 10, "hole_polaron_mass_m_e": 0.84, "mean_longitudinal_polar_phonon_meV": 42}, "structure": {"cell": {"a": 5.988}, "sites": [["Ag", "3c", 0, 0.5, 0.5], ["Nb", "1b", 0.5, 0.5, 0.5], ["S", "4e", 0.2741, 0.2741, 0.2741]], "relaxed_in": "r²SCAN+rVV10", "starting_structure": "a calculated one, made by putting other elements into a structure from the Materials Project or the Crystallography Open Database and relaxing it with the learned potential PET-OMat"}, "ground_state": {"method": "r²SCAN+rVV10", "program": "dft", "energy_above_hull_meV_per_atom": 41, "magnetic_order": "none"}, "notes_on_the_results": {"notes": ["ε∞ is 4.83 and ε₀ is 5.20, and 1/ε∞ − 1/ε₀, as a mean over directions, is 0.0147. The longitudinal polar modes that screen most lie between 18 and 49 meV.", "Electrons, at X: the conductivity mass is 1.4, and α uses ⟨√m⟩² = 1.4. Summed over the polar modes, α is 0.32, and with a mean phonon of 42 meV the length √(ħ/2mω) is 8.0 Å. The polaron is bound by 13.5 meV, and its mass is 1.5.", "Holes, at R: the conductivity mass is 0.80, and α uses ⟨√m⟩² = 0.86, over 3 bands. Summed over the polar modes, α is 0.25, and with a mean phonon of 42 meV the length √(ħ/2mω) is 10.3 Å. The polaron is bound by 10.5 meV, and its mass is 0.84. By direction and band, the masses run from about 0.54 to 2.9 or more, so one mass stands for them only roughly."]}, "run_times": {"this_property": ["r²SCAN+rVV10 finite-difference Γ-point phonons with their ground state (8 atoms, 5×5×5 k-mesh): 62 s on 16 vCPUs (Intel Xeon).", "r²SCAN DFPT permittivity and Born charges with their ground state (8 atoms, 5×5×5 k-mesh, further k-points of its own for the field's response): 23 s on 4 vCPUs (AMD EPYC).", "r²SCAN+rVV10 single point with band energies, 2 runs (8 atoms, 54 k-points): 12 s (bands at 56 k-points) and 23 s (bands at 49 k-points) on 4 vCPUs.", "Together these used 20 vCPU-minutes."]}}